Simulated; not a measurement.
{"title": "B in place of Al, by its depth in H-covered AlN(0001)-2×2 with N adatoms", "sort": "surface segregation", "process": "epitaxy on AlN from the vapour, or its doping, pretreatment or contamination", "equation": "B (deep) + Al (shallow) → B (shallow) + Al (deep)", "surface": "H-covered AlN(0001)-2×2 with N adatoms: the face that ends in Al, with one adatom over a hollow and one rest atom in each 2×2 unit. Each dangling bond bears H.", "series": [{"series": "surface segregation, as the dopant changes (its sublattice: cation sites; crystal: AlN; face: (0001)-2×2 with N adatoms; cover: H)", "what_changes": "the dopant", "here": "B"}, {"series": "surface segregation, as the crystal changes (dopant: B; its sublattice: cation sites; face: (0001)-2×2 with N adatoms; cover: H)", "what_changes": "the crystal", "here": "AlN"}, {"series": "surface segregation, as the face changes (dopant: B; its sublattice: cation sites; crystal: AlN; cover: H)", "what_changes": "the face", "here": "(0001)-2×2 with N adatoms"}], "method": {"slab": "The slab has 10 atomic layers, and was built at the bulk's r²SCAN+rVV10 lattice constants. Its lowest two layers are held, as is the underside's ending of H on three dangling bonds in four and BF₃ on the fourth. The top's reconstruction and cover were chosen, and weren't tested against others. The dopant was relaxed from the lattice's sites. No other form, such as an interstitial, was searched for. For this record DFT relaxed all but the 45 held atoms of the slab's 150 (Al₅₉B₄N₆₃H₁₅F₉), in a periodic cell of 10.75 by 10.75 Å at 120° (1.00 nm²) that is 27.5 Å high.", "dft": "Plane-wave PAW DFT in our DFT code, with a cutoff of 570 eV (around which the plane waves fade out), a 2×2 mesh of k-points shifted from Γ by 0.5 and 0.5 of a step, Gaussian smearing of 0.02 eV and a dipole correction. Structures were converged on r²SCAN+rVV10's own forces, to 0.03 eV/Å unless a doubt says otherwise, by our optimiser, in which a learned potential only chooses the next point. Each energy is then a single point with a search for lower electronic states, magnetic ones included. The values in HSE06-D3(BJ), rev-vdW-DF2, RPBE and ωB97M-V are such single points on r²SCAN+rVV10's structures, and not those methods' own minima or saddles. RPBE has no dispersion term, so can put a state that dispersion binds, as it does a large adsorbed molecule, far too high.", "search": "Each slab was relaxed by DFT from the built lattice, with no search for rebuilt forms, so a lower form may exist."}, "known_errors": ["This sort of step missed our check against measurements. Against 6 measured segregation enthalpies on Si(001) and Ge(001), r²SCAN+rVV10 was off by 0.29 eV on average (53% of their mean size), and too low in 4. On the same structures the error was 0.30 eV (53%) in HSE06-D3(BJ), 0.26 eV (47%) in rev-vdW-DF2, 0.28 eV (51%) in RPBE. Of 9 differences over 0.3 eV between those cases, r²SCAN+rVV10 had the right sign in 8, and was off by 0.39 eV (72%) on average. The references are all one laboratory's, from growth that may not have reached equilibrium, and no compound was checked.", "On our structures, mostly of non-metals, VASP's single points repeated 133 of r²SCAN+rVV10's barriers to 0.008 eV on average (1% of their mean size), and 159 reaction energies to 0.012 eV (1%). A finer k-mesh moved such values by under 0.01 eV on average (under 1%), and by 0.17 eV at most.", "Segregation energies can depend more on the k-mesh than that average, where the dopant gives a carrier. A dopant can also give its carrier to the surface's own states, and its energy then needn't have levelled off by the deep reference's layer.", "Energies are electronic ones, extrapolated to no smearing, with no zero-point, thermal or entropy terms and no spin–orbit coupling. They hold for this slab and coverage, and the slab's size wasn't varied for this case."], "doubts": ["Some of these results are doubtful; see the notes after them."], "values": [{"quantity": "segregation energy to the top atomic layer (a covered site)", "definition": "The neutral slab's energy with the B atom there, less that with it in the fifth atomic layer, so it's negative where the shallower site is favoured. There is one B atom to 100 Å² of the face, so neither state is the dilute bulk's. Where a layer has several such sites, the lowest counts. In a covered site the B atom starts bonded to that site's H.", "eV": {"r²SCAN+rVV10": -0.93, "HSE06-D3(BJ)": -1.01, "rev-vdW-DF2": -0.89, "RPBE": -0.97, "ωB97M-V": -0.92}, "agreement": "The slab's 4 methods with dispersion agree on the sign, and span 0.12 eV, or 13% of r²SCAN+rVV10's value. RPBE, without dispersion, has the same sign as r²SCAN+rVV10."}, {"quantity": "segregation energy to the top atomic layer (a site that bears an adatom)", "definition": "As for the value before, at this site.", "eV": {"r²SCAN+rVV10": -0.11, "HSE06-D3(BJ)": -0.19, "rev-vdW-DF2": 0.07, "RPBE": 0.07, "ωB97M-V": -0.12}, "agreement": "The slab's 4 methods with dispersion disagree on the sign, and span 0.26 eV, or 236% of r²SCAN+rVV10's value. RPBE, without dispersion, has the opposite sign to r²SCAN+rVV10."}, {"quantity": "segregation energy to the third atomic layer", "definition": "As for the value before, at this site.", "eV": {"r²SCAN+rVV10": -0.28, "HSE06-D3(BJ)": -0.03, "rev-vdW-DF2": -0.3, "RPBE": -0.61, "ωB97M-V": -0.24}, "agreement": "The slab's 4 methods with dispersion agree on the sign, and span 0.27 eV, or 96% of r²SCAN+rVV10's value. RPBE, without dispersion, has the same sign as r²SCAN+rVV10."}], "states": {"about": "All of these are r²SCAN+rVV10's, unless a key names another method. An atom's number is its place in the cell, and a bonded neighbour is any atom within about 1.3 times the sum of the covalent radii, which at a saddle can be a mere contact. A slab's gap and edges are those of the whole thin slab at its k-points, surface states and underside included, so they aren't the material's own. Those points omit Γ, so they can overstate even the slab's gap, and serve only to compare states. The dipole is the whole cell's, and is positive where its positive end is on top.", "each": [{"state": "B in the top atomic layer (a covered site)", "formula": "Al₅₉B₄N₆₃H₁₅F₉", "forms_relaxed_by_dft": 1, "bonded_neighbours_Å": {"B3": "H150 1.25, N17 1.64, N15 1.64, N13 1.64"}, "bader_charges_e": {"B3": 2.13}, "gap_eV": {"r²SCAN+rVV10": 3.8, "HSE06-D3(BJ)": 4.54}, "band_edges_from_the_vacuum_eV": {"r²SCAN+rVV10": {"highest_filled": -5.68, "lowest_empty": -1.88}, "HSE06-D3(BJ)": {"highest_filled": -6.21, "lowest_empty": -1.66}}, "dipole_e_Å": 1.06, "positions_Å": "B3 0.90 1.55 18.38; N13 1.68 0.20 17.89; N15 -0.67 1.55 17.89; N17 1.68 2.91 17.89; H150 0.90 1.55 19.62"}, {"state": "B in the top atomic layer (a site that bears an adatom)", "formula": "Al₅₉B₄N₆₃H₁₅F₉", "forms_relaxed_by_dft": 1, "bonded_neighbours_Å": {"B6": "N20 1.49, N17 1.49, N143 1.54, Al10 2.32, Al7 2.32"}, "bader_charges_e": {"B6": 2.24}, "gap_eV": {"r²SCAN+rVV10": 3.12, "HSE06-D3(BJ)": 3.85}, "band_edges_from_the_vacuum_eV": {"r²SCAN+rVV10": {"highest_filled": -5.17, "lowest_empty": -2.05}, "HSE06-D3(BJ)": {"highest_filled": -5.67, "lowest_empty": -1.82}}, "dipole_e_Å": 0.97, "positions_Å": "B6 3.12 3.91 18.52; Al7 0.96 4.77 18.62; Al10 3.45 6.20 18.62; N17 1.94 3.23 17.92; N20 4.29 4.59 17.92; N143 2.63 4.76 19.72"}, {"state": "B in the third atomic layer", "formula": "Al₅₉B₄N₆₃H₁₅F₉", "forms_relaxed_by_dft": 2, "bonded_neighbours_Å": {"B28": "N42 1.54, N37 1.54, N40 1.54"}, "bader_charges_e": {"B28": 2.25}, "gap_eV": {"r²SCAN+rVV10": 3.65, "HSE06-D3(BJ)": 4.36}, "band_edges_from_the_vacuum_eV": {"r²SCAN+rVV10": {"highest_filled": -5.88, "lowest_empty": -2.23}, "HSE06-D3(BJ)": {"highest_filled": -6.36, "lowest_empty": -2.0}}, "dipole_e_Å": 0.61, "positions_Å": "B28 4.48 1.55 15.57; N37 3.71 0.22 15.45; N40 6.01 1.55 15.45; N42 3.71 2.88 15.45"}, {"state": "B in the fifth atomic layer", "formula": "Al₅₉B₄N₆₃H₁₅F₉", "forms_relaxed_by_dft": 2, "bonded_neighbours_Å": {"B51": "N39 1.59, N61 1.70, N63 1.70, N65 1.70"}, "bader_charges_e": {"B51": 2.19}, "gap_eV": {"r²SCAN+rVV10": 4.39, "HSE06-D3(BJ)": 5.12}, "band_edges_from_the_vacuum_eV": {"r²SCAN+rVV10": {"highest_filled": -6.33, "lowest_empty": -1.94}, "HSE06-D3(BJ)": {"highest_filled": -6.85, "lowest_empty": -1.73}}, "dipole_e_Å": 0.95, "positions_Å": "N39 0.90 1.55 15.18; B51 0.90 1.55 13.59; N61 1.70 0.17 13.02; N63 -0.71 1.55 13.03; N65 1.70 2.94 13.03"}]}, "notes_on_the_results": {"doubts": ["As DFT relaxed the state “B in the top atomic layer (a site that bears an adatom)”, B6–Al7 and B6–Al10 formed.", "The slab is bonded otherwise in the state “B in the top atomic layer (a site that bears an adatom)” than in “B in the fifth atomic layer” (B6–N16 parted), so the energy between them includes that rebuilding.", "The slab is bonded otherwise in the state “B in the third atomic layer” than in “B in the fifth atomic layer” (N16–B28 parted), so the energy between them includes that rebuilding.", "In the state “B in the top atomic layer (a site that bears an adatom)”, B6–N16 has opened to 3.06 Å, so the dopant doesn't have all of that site's bonds.", "In the state “B in the third atomic layer”, N16–B28 has opened to 3.40 Å, so the dopant doesn't have all of that site's bonds."]}, "run_times": ["r²SCAN+rVV10 relaxation in our DFT code, with the learned potential PET-MAD choosing the steps, 6 runs (150 atoms): 98 to 351 s each on 16 vCPUs (AMD EPYC, Intel Xeon).", "r²SCAN+rVV10 single point in our DFT code, with a search for lower electronic states, 6 runs (150 atoms): 90 to 220 s each on 16 vCPUs (AMD EPYC, Intel Xeon 6975P-C).", "rev-vdW-DF2 single point in our DFT code, with a search for lower electronic states, 4 runs (150 atoms): 71 to 233 s each on 16 vCPUs (AMD EPYC, Intel Xeon, Intel Xeon 6975P-C).", "RPBE single point in our DFT code, with a search for lower electronic states, 4 runs (150 atoms): 51 to 219 s each on 16 vCPUs (AMD EPYC, Intel Xeon).", "HSE06-D3(BJ) single point in our DFT code, with a search for lower electronic states, 4 runs (150 atoms): 511 to 1,335 s each on 16 vCPUs (AMD EPYC, Intel Xeon).", "ωB97M-V single point in our DFT code, with a search for lower electronic states, 4 runs (150 atoms): 1,936 to 6,469 s each on 16 vCPUs (AMD EPYC, Intel Xeon)."]}